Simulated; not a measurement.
{"title": "Electromigration barriers: the Rh adatom on RhAl(211)", "crystal": {"formula": "RhAl", "structure": "CsCl type", "space group": "Pm-3m (221)", "r²SCAN conventional cell's edges in Å, and its angles": [2.978, 2.978, 2.978, 90.0, 90.0, 90.0]}, "face": "An ideal cut, bare and relaxed, with no search for a reconstruction or segregation. It has Al and Rh outermost.", "method": "Plane-wave PAW DFT, in a periodic slab of 64 atoms, 8.4 Å thick, with its lowest layers held, about 15 Å of vacuum and a dipole correction, at the perfect crystal's lattice at 0 K, with no spin–orbit coupling or zero-point energy. The learned potential PET-MAD proposed the starting structures, and gives none of the values. Structures and vibrations are r²SCAN's, without spin, with 0.25 eV of Gaussian smearing and k-points about 0.21 Å⁻¹ apart. Energies are single points on an interpolated mesh that is twice as fine, extrapolated from 0.15 eV of smearing to none, each with a search for lower electronic and magnetic states at 0.32 Å⁻¹. PBEsol and RPBE take those structures, scaled to their own volumes of the crystal. The smooth cutoff's middle is 450 eV in r²SCAN and 360 eV in the others.", "lab_check": "This method missed its lab check. The main method differed from 11 measured barriers of a metal's own adatom, on faces of Al, Cu, Ir, Rh and W, by 22% on average (9 too high), and gave no value for 1 more. Our limit for passing is 20%. Vacancies, formation energies and compounds' faces are unchecked.", "our_tests": "In r²SCAN, on pure metals, larger slabs moved 47 defects' easiest barriers on average by 5% of their mean size (0.29 eV at most, and 8 by over 10%), their formation energies by 10% (0.22 eV, and 22), and 39 activation energies by 4% (0.28 eV, and 7). Denser k-points moved barriers and activation energies by under 1% on average, and δD's prefactor by up to twofold. Compounds' faces weren't tested so. A search can miss a lower form or route. ", "about": "As this defect travels it carries 1 Rh atom with it. A migration barrier is the highest saddle of the lowest route found on which the defect advances without end, over the lowest form that has the same atoms, which needn't lie on that route. How much it carries depends on its number too, so the activation energy adds its formation energy, with atoms taken from or given to the bulk. That is an effective energy at 300 °C, with the chemical potentials that the bulk's single defects set at the exact composition. δD is its number per area in equilibrium, with its vibrations' entropy, times its diffusion coefficient and an atom's volume, on a terrace with no steps or thermal expansion. Neither δD nor the activation energy is given where it forms for under 0.15 eV in this slab, since a face with so cheap a defect wouldn't stay as it was cut. Rates are from classical harmonic transition-state theory, with the forms in equilibrium with each other, and are poor for barriers under about 0.15 eV. All methods use r²SCAN's vibrations of all the free atoms, in which any mode under 0.8 THz counts as that, but for a saddle's unstable one. Diffusion is that of a walk on the listed hops. A hop with no prefactor of its own takes that of r²SCAN's limiting one, and a form with no vibrations of its own takes the entropy of r²SCAN's lowest. The walk's count of parallel paths can be threefold off. The temperatures stand for a working chip, an accelerated test and the hottest step in making its wiring, at zero pressure. The current's force isn't calculated here. Lengths are in Å, volumes in Å³, charges in e and moments in μB. Bader charges are rough, and are left out where the program found their basins unstable.", "search": {"about": "The potential tried the extra atom's hops, alone and in exchange with a neighbour. The defect could have at most two further misplaced atoms or empty sites, within about 5 Å, and no deeper than 1.6 Å. That width left out its displaced neighbours. A second search, from another seed, went on from the first. It sought no saddle over 7 eV. r²SCAN screened the likely hops by single points, and refined the lowest routes by climbing-image elastic bands.", "on the potential": {"forms": 10, "elastic bands": 69}, "in r²SCAN": {"single points": 19, "relaxations": 7, "elastic bands": 11}}, "supercell": [[8.4246, -5.159, 0.0], [8.4246, 5.159, 0.0], [0.0, 0.0, 24.0]], "top layers of the clean face, in r²SCAN": {"Al": {"mean Bader charge": 1.79}, "Rh": {"mean Bader charge": -1.98}}, "forms, with energies over each method's lowest": [{"form": 1, "energy, eV": {"r²SCAN": 0.0, "PBEsol": 0.0, "RPBE": 0.0}, "in r²SCAN": {"parts": [{"part": "Rh adatom", "height over the top": 1.0, "straight beneath": "Rh, 7.0 down", "neighbours": {"Al": "1 at 2.36, 2 at 2.46", "Rh": "1 at 2.79, 2 at 2.89"}, "Bader charge": -1.28}], "structure": {"elements, in order": "Al12Rh12Al20Rh21", "positions": [[2.1061, 0.8598, 6.5], [8.4246, -2.5795, 7.716], [10.5307, -0.8598, 8.932], [6.3184, 0.8598, 6.5], [4.2123, 2.5795, 7.716], [14.743, -0.8598, 8.932], [10.5307, 0.8598, 6.5], [8.4246, 2.5795, 7.716], [2.1061, -0.8598, 8.932], [14.743, 0.8598, 6.5], [4.2123, -2.5795, 7.716], [6.3184, -0.8598, 8.932], [10.5307, -1.7197, 6.5], [0.0, 0.0, 7.716], [10.5307, -3.4393, 8.932], [6.3184, 3.4393, 6.5], [4.2123, 0.0, 7.716], [6.3184, 1.7197, 8.932], [10.5307, 3.4393, 6.5], [8.4246, 0.0, 7.716], [10.5307, 1.7197, 8.932], [6.3184, -1.7197, 6.5], [12.6369, 0.0, 7.716], [6.3184, -3.4393, 8.932], [8.4297, -4.3305, 10.1065], [10.5336, -2.6066, 11.3884], [8.4271, -0.9016, 12.5766], [2.0797, 0.7663, 13.9038], [4.2122, 0.8255, 10.1047], [6.3184, 2.5429, 11.3839], [12.6283, -0.9037, 12.5796], [6.3185, 0.7773, 13.8708], [4.1991, 2.5266, 14.9126], [8.4248, 0.8255, 10.1048], [10.5279, 2.5524, 11.3883], [8.4333, 4.2553, 12.5796], [10.5572, 0.7664, 13.904], [8.438, 2.5265, 14.9125], [12.6318, 0.8284, 10.1065], [6.3185, -2.6068, 11.3775], [4.2099, -0.9016, 12.5766], [14.743, 0.7503, 13.738], [12.6595, 2.5424, 14.964], [8.4023, -2.6164, 14.9639], [8.4269, -1.7504, 10.1495], [2.1107, -0.0263, 11.3449], [8.4421, -3.4886, 12.5259], [10.5271, -1.823, 13.7988], [8.378, 5.0705, 14.8799], [12.637, -1.7506, 10.1554], [6.3185, -0.026, 11.345], [4.2062, 1.6668, 12.523], [6.3185, 3.3094, 13.7766], [4.2072, -0.0332, 14.855], [8.4245, 3.4084, 10.1554], [10.5262, -0.0264, 11.345], [8.4308, 1.6668, 12.523], [10.5345, 3.3361, 13.7986], [8.4298, -0.0332, 14.8552], [4.21, -1.7505, 10.1495], [14.7431, -0.027, 11.3303], [12.6194, 1.6703, 12.5259], [6.3185, -1.7743, 13.7384], [12.6835, -0.0884, 14.8798], [6.3188, -3.5109, 15.9158]]}}}, {"form": 2, "energy, eV": {"r²SCAN": 1.08, "PBEsol": 0.88, "RPBE": 1.05}, "in r²SCAN": {"parts": [{"part": "Rh on Al's site", "site's depth under the top": 0.0}, {"part": "Al adatom", "height over the top": 1.05, "straight beneath": "Al, 7.0 down", "neighbours": {"Rh": "1 at 2.44, 1 at 2.48, 1 at 2.53, 1 at 2.60", "Al": "1 at 2.86, 1 at 2.96"}}], "the parts' distances from each other, from an antisite's lattice site": [2.7]}}, {"form": 3, "energy, eV": {"r²SCAN": 1.17, "PBEsol": 1.2, "RPBE": 1.08}, "in r²SCAN": {"parts": [{"part": "Al vacancy", "site's depth under the top": 0.0}, {"part": "Al adatom", "height over the top": 1.08, "straight beneath": "Al, 7.1 down", "neighbours": {"Rh": "1 at 2.44, 1 at 2.46, 1 at 2.51, 1 at 2.53", "Al": "1 at 2.80, 1 at 2.88"}}, {"part": "Rh adatom", "height over the top": 1.0, "straight beneath": "Rh, 7.0 down", "neighbours": {"Al": "1 at 2.39, 2 at 2.43", "Rh": "1 at 2.76, 1 at 2.92, 1 at 2.95"}}], "the parts' distances from each other": [2.91, 2.46, 2.44]}}, {"form": 4, "energy, eV": {"r²SCAN": 2.04, "PBEsol": 1.85, "RPBE": 1.93}, "in r²SCAN": {"parts": [{"part": "Rh on Al's site", "site's depth under the top": 0.0}, {"part": "Al adatom", "height over the top": 1.17, "straight beneath": "Rh, 7.2 down", "neighbours": {"Rh": "1 at 2.41, 1 at 2.63, 1 at 2.79, 1 at 3.02", "Al": "1 at 2.54, 1 at 2.77"}}], "the parts' distances from each other, from an antisite's lattice site": [2.62]}}, {"form": 5, "energy, eV": {"r²SCAN": 2.26, "PBEsol": 2.13, "RPBE": 2.05}, "in r²SCAN": {"parts": [{"part": "Rh adatom", "height over the top": 0.77, "straight beneath": "no atom", "neighbours": {"Al": "1 at 2.36, 1 at 2.64, 1 at 2.67", "Rh": "1 at 2.56, 1 at 2.65, 1 at 3.01"}, "moment": 0.37}], "dumbbell": "Rh and Rh share Rh's site, 2.56 Å apart.", "other atoms far off any site, with that distance": [["Rh", 1.54]]}}, {"form": 6, "energy, eV": {"r²SCAN": 2.26, "PBEsol": 2.1, "RPBE": 2.09}, "in r²SCAN": {"parts": [{"part": "Rh on Al's site", "site's depth under the top": 0.0}, {"part": "Al adatom", "height over the top": 2.05, "straight beneath": "Al, 6.8 down", "neighbours": {"Rh": "1 at 2.33, 1 at 2.38"}}], "the parts' distances from each other, from an antisite's lattice site": [2.58]}}], "hops, with energies likewise": [{"hop": 1, "from form": 2, "to form": 3, "moves": ["Rh goes 2.15 Å, from Al's site to off the sites"], "saddle, eV": {"r²SCAN": 1.54, "PBEsol": 1.47, "RPBE": 1.45}}, {"hop": 2, "from form": 1, "to form": 3, "moves": ["Al goes 2.86 Å, from Al's site to off the sites"], "saddle, eV": {"r²SCAN": 1.54, "PBEsol": 1.55, "RPBE": 1.4}}, {"hop": 3, "from form": 2, "to form": 1, "moves": ["Al goes 2.69 Å, from off the sites to Al's site", "Rh goes 2.52 Å, from Al's site to off the sites"], "saddle, eV": {"r²SCAN": 2.14, "PBEsol": 2.0, "RPBE": 2.0}, "r²SCAN Vineyard prefactor from form 1, THz": 19.0}, {"hop": 4, "from form": 4, "to form": 2, "moves": ["Al goes 2.7 Å"], "saddle, eV": {"r²SCAN": 2.19, "PBEsol": 2.02, "RPBE": 2.06}}, {"hop": 5, "from form": 1, "to form": 5, "moves": ["Rh goes 3.37 Å", "Rh goes 1.54 Å, from Rh's site to off the sites"], "saddle, eV": {"r²SCAN": 2.29, "PBEsol": 2.16, "RPBE": 2.09}}, {"hop": 6, "from form": 1, "to form": 1, "moves": ["Rh goes 4.17 Å, from Rh's site to off the sites", "Rh goes 2.89 Å, from off the sites to Rh's site"], "saddle, eV": {"r²SCAN": 2.3, "PBEsol": 2.23, "RPBE": 2.1}, "r²SCAN Vineyard prefactor from form 1, THz": 79.0}, {"hop": 7, "from form": 4, "to form": 6, "moves": ["Al goes 2.27 Å"], "saddle, eV": {"r²SCAN": 2.39, "PBEsol": 2.18, "RPBE": 2.21}}], "directions": {"along [01-1]": {"the hops in one period of r²SCAN's route, each in some orientation and sense": [3, 2, 1], "limiting hop": {"r²SCAN": 3, "PBEsol": 3, "RPBE": 3}, "migration barrier, eV": {"r²SCAN": 2.14, "PBEsol": 2.0, "RPBE": 2.0, "spread": "0.14 eV, or 7% of their mean size"}, "activation energy, with its formation, eV": {"r²SCAN": 3.29, "PBEsol": 3.22, "RPBE": 2.97, "spread": "0.32 eV, or 10% of their mean size"}, "rates": {"r²SCAN unstable mode, i THz": 2.8, "r²SCAN Vineyard prefactor from form 1, in the fixed cell, THz": 19.0, "log10 of the passages over one such saddle each way, per second, over the number of defects in the lowest form": {"100 °C": {"r²SCAN": -15.6, "PBEsol": -13.8, "RPBE": -13.7, "spread": 1.9}, "300 °C": {"r²SCAN": -5.5, "PBEsol": -4.3, "RPBE": -4.3, "spread": 1.2}, "400 °C": {"r²SCAN": -2.7, "PBEsol": -1.7, "RPBE": -1.7, "spread": 1.0}}}, "log10 of the defect's own diffusion coefficient at 300 °C, in cm²/s": {"r²SCAN": -19.9, "PBEsol": -18.8, "RPBE": -18.5}, "log10 of δD, in cm³/s": {"100 °C": {"r²SCAN": -52.9, "PBEsol": -52.0, "RPBE": -48.5, "spread": 4.4}, "300 °C": {"r²SCAN": -37.3, "PBEsol": -36.8, "RPBE": -34.4, "spread": 2.9}, "400 °C": {"r²SCAN": -33.0, "PBEsol": -32.6, "RPBE": -30.5, "spread": 2.5}}, "limiting saddle, in r²SCAN": {"moving atoms": [{"element": "Al", "off the straight line": 0.39, "neighbours": {"Rh": "2 at 2.37, 1 at 2.44"}, "Bader charge": 1.36}, {"element": "Rh", "off the straight line": 0.11, "neighbours": {"Al": "1 at 2.36, 1 at 2.58", "Rh": "1 at 2.57, 1 at 2.59, 1 at 3.08"}, "Bader charge": -0.77, "moment": 0.55}], "structure": {"elements, in order": "Al12Rh12Al20Rh21", "positions": [[2.1061, 0.8598, 6.5], [8.4246, -2.5795, 7.716], [10.5307, -0.8598, 8.932], [6.3184, 0.8598, 6.5], [4.2123, 2.5795, 7.716], [14.743, -0.8598, 8.932], [10.5307, 0.8598, 6.5], [8.4246, 2.5795, 7.716], [2.1061, -0.8598, 8.932], [14.743, 0.8598, 6.5], [4.2123, -2.5795, 7.716], [6.3184, -0.8598, 8.932], [10.5307, -1.7197, 6.5], [0.0, 0.0, 7.716], [10.5307, -3.4393, 8.932], [6.3184, 3.4393, 6.5], [4.2123, 0.0, 7.716], [6.3184, 1.7197, 8.932], [10.5307, 3.4393, 6.5], [8.4246, 0.0, 7.716], [10.5307, 1.7197, 8.932], [6.3184, -1.7197, 6.5], [12.6369, 0.0, 7.716], [6.3184, -3.4393, 8.932], [8.4247, -4.3226, 10.1466], [10.5231, -2.616, 11.3769], [8.4173, -0.9209, 12.5553], [2.1082, 0.7722, 13.8671], [4.2115, 0.8252, 10.1053], [6.3162, 2.5448, 11.3891], [12.6358, -0.9035, 12.5757], [6.3179, 0.7865, 13.8827], [4.1378, 2.5339, 14.9255], [8.426, 0.8254, 10.1047], [10.5304, 2.5445, 11.3823], [8.409, 4.2479, 12.567], [10.5627, 0.7829, 13.8623], [8.4067, 2.4633, 14.9333], [12.6359, 0.826, 10.1035], [6.3358, -2.6292, 11.3554], [4.1941, -0.8932, 12.5759], [14.7901, 0.771, 13.8843], [12.6256, 2.5212, 14.918], [7.1536, -1.8754, 15.9177], [8.4265, -1.7521, 10.1453], [2.1045, -0.0286, 11.3479], [8.4212, -3.4848, 12.5876], [10.5193, -1.7724, 13.7198], [8.4419, 4.9754, 14.8729], [12.6376, -1.7554, 10.1526], [6.3173, -0.029, 11.3396], [4.2088, 1.6615, 12.5268], [6.303, 3.3095, 13.7865], [4.22, -0.0646, 14.8789], [8.4224, 3.4103, 10.1553], [10.5408, -0.0208, 11.3319], [8.4252, 1.6483, 12.5254], [10.5221, 3.3199, 13.7766], [8.4455, -0.1002, 14.8502], [4.2123, -1.7518, 10.1556], [14.7327, -0.0293, 11.343], [12.6491, 1.6728, 12.5256], [6.2747, -1.7997, 13.717], [12.6695, -0.0431, 14.8536], [9.2069, -2.9936, 15.5936]]}}}, "across [01-1]": {"the hops in one period of r²SCAN's route, each in some orientation and sense": [6], "limiting hop": {"r²SCAN": 6, "PBEsol": 6, "RPBE": 6}, "migration barrier, eV": {"r²SCAN": 2.3, "PBEsol": 2.23, "RPBE": 2.1, "spread": "0.21 eV, or 9% of their mean size"}, "activation energy, with its formation, eV": {"r²SCAN": 3.45, "PBEsol": 3.45, "RPBE": 3.06, "spread": "0.39 eV, or 12% of their mean size"}, "rates": {"r²SCAN unstable mode, i THz": 1.8, "r²SCAN Vineyard prefactor from form 1, in the fixed cell, THz": 79.0, "log10 of the passages over one such saddle each way, per second, over the number of defects in the lowest form": {"100 °C": {"r²SCAN": -17.2, "PBEsol": -16.2, "RPBE": -14.4, "spread": 2.8}, "300 °C": {"r²SCAN": -6.4, "PBEsol": -5.7, "RPBE": -4.5, "spread": 1.9}, "400 °C": {"r²SCAN": -3.3, "PBEsol": -2.8, "RPBE": -1.8, "spread": 1.5}}}, "log10 of the defect's own diffusion coefficient at 300 °C, in cm²/s": {"r²SCAN": -20.6, "PBEsol": -20.0, "RPBE": -18.8}, "log10 of δD, in cm³/s": {"100 °C": {"r²SCAN": -54.3, "PBEsol": -54.3, "RPBE": -49.1, "spread": 5.2}, "300 °C": {"r²SCAN": -38.1, "PBEsol": -38.0, "RPBE": -34.6, "spread": 3.5}, "400 °C": {"r²SCAN": -33.5, "PBEsol": -33.5, "RPBE": -30.6, "spread": 2.9}}, "limiting saddle, in r²SCAN": {"moving atoms": [{"element": "Rh", "off the straight line": 0.81, "neighbours": {"Al": "2 at 2.45, 1 at 3.07", "Rh": "1 at 2.48, 1 at 2.61"}, "Bader charge": -1.01}, {"element": "Rh", "off the straight line": 0.47, "neighbours": {"Al": "1 at 2.27, 1 at 2.42", "Rh": "1 at 2.48"}, "Bader charge": -1.05}], "structure": {"elements, in order": "Al12Rh12Al20Rh21", "positions": [[2.1061, 0.8598, 6.5], [8.4246, -2.5795, 7.716], [10.5307, -0.8598, 8.932], [6.3184, 0.8598, 6.5], [4.2123, 2.5795, 7.716], [14.743, -0.8598, 8.932], [10.5307, 0.8598, 6.5], [8.4246, 2.5795, 7.716], [2.1061, -0.8598, 8.932], [14.743, 0.8598, 6.5], [4.2123, -2.5795, 7.716], [6.3184, -0.8598, 8.932], [10.5307, -1.7197, 6.5], [0.0, 0.0, 7.716], [10.5307, -3.4393, 8.932], [6.3184, 3.4393, 6.5], [4.2123, 0.0, 7.716], [6.3184, 1.7197, 8.932], [10.5307, 3.4393, 6.5], [8.4246, 0.0, 7.716], [10.5307, 1.7197, 8.932], [6.3184, -1.7197, 6.5], [12.6369, 0.0, 7.716], [6.3184, -3.4393, 8.932], [8.4341, -4.3313, 10.1004], [10.5322, -2.6137, 11.3814], [8.427, -0.9039, 12.5784], [2.0927, 0.7748, 13.8468], [4.2105, 0.8212, 10.1118], [6.3314, 2.5433, 11.4123], [12.6164, -0.922, 12.5695], [6.2957, 0.7713, 13.9378], [4.1645, 2.4851, 14.935], [8.42, 0.8346, 10.1161], [10.5092, 2.5388, 11.3573], [8.4396, 4.275, 12.7388], [10.5523, 0.7297, 13.916], [8.435, 2.4975, 14.9649], [12.6364, 0.8178, 10.0962], [6.3217, -2.6038, 11.3639], [4.2223, -0.9156, 12.5739], [14.6687, 0.8137, 13.6132], [12.6929, 2.4602, 14.961], [8.3954, -2.7093, 14.9589], [8.4223, -1.7349, 10.1366], [2.0983, -0.0405, 11.3623], [8.4399, -3.5139, 12.508], [10.5061, -1.8543, 13.7933], [9.4047, 4.6493, 15.6239], [12.6425, -1.7586, 10.1594], [6.3207, -0.0269, 11.3596], [4.2219, 1.6562, 12.5384], [6.3231, 3.3472, 13.8348], [4.1379, -0.1201, 14.867], [8.4219, 3.4094, 10.1708], [10.5208, -0.0296, 11.3437], [8.4245, 1.6762, 12.5596], [10.5889, 3.2618, 13.7567], [8.423, -0.0723, 14.8627], [4.2095, -1.7491, 10.1492], [14.7585, -0.0467, 11.3217], [12.6115, 1.6565, 12.4904], [6.3195, -1.8257, 13.7773], [12.6969, -0.1016, 14.858], [7.1377, -4.6535, 15.6723]]}}}}, "for reference, copper's adatom on (111), calculated alike": {"migration barrier, eV": {"r²SCAN": 0.05, "PBEsol": 0.05, "RPBE": 0.05}, "activation energy, with its formation, eV": {"r²SCAN": 0.94, "PBEsol": 0.99, "RPBE": 0.75}}, "doubts": ["In r²SCAN the Rh vacancy on (211) forms for under 0.15 eV, so in equilibrium this face wouldn't stay as it was cut.", "Some of these results are doubtful; see the notes after them."], "notes_on_the_results": {"doubts": ["The search found other magnetic states, lower by up to 0.04 eV in r²SCAN. Their energies are used, but their structures weren't relaxed again. r²SCAN tends to overstate metals' magnetism.", "In r²SCAN the Al adatom on (211) forms for under 0.15 eV, so in equilibrium this face wouldn't stay as it was cut."]}, "run_times": ["r²SCAN relaxation of the crystal, and its stresses in each functional, in the DFT code (2 atoms): 15 s on 16 vCPUs (AMD EPYC).", "r²SCAN relaxation of the clean face in the DFT code (16 atoms): 15 s on 16 vCPUs (AMD EPYC).", "r²SCAN relaxation, 8 runs (64 to 65 atoms): 9 to 18 s each on one H100.", "r²SCAN single point, with a search for lower electronic states, in the DFT code, 14 runs (64 to 65 atoms): 17 to 30 s each on one H100.", "PBEsol single point, with a search for lower electronic states, in the DFT code, 14 runs (64 to 65 atoms): 12 to 19 s each on one H100.", "RPBE single point, with a search for lower electronic states, in the DFT code, 14 runs (64 to 65 atoms): 12 to 29 s each on one H100.", "r²SCAN vibrations in the DFT code (64 atoms): 55 s on one H100.", "search for forms and paths on a learned potential, 2 runs (65 atoms): 342 to 710 s each on 16 vCPUs (AMD EPYC, Intel Xeon).", "r²SCAN single points on proposed structures in the DFT code, 5 runs (65 atoms): 9 to 21 s each on one H100.", "r²SCAN climbing-image elastic band in the DFT code, 11 runs (65 atoms): 20 to 53 s each on one H100.", "r²SCAN vibrations, for some of the atoms, in the DFT code, 8 runs (65 atoms): 75 to 90 s each on one H100."]}